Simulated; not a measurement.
{"formula": "Ba2Cu2PaS5", "space_group": "C2/m", "property": "electric field gradients and quadrupole couplings", "method": {"name": "r²SCAN", "program": "dft", "known_error": "In our tests on 74 crystals, none a known magnet or with a U, 83 quadrupole couplings lay typically 10% from the measured ones, but small ones can be far off, and in four salts with nearly degenerate d orbitals Fe's Mössbauer splittings were mostly 1.6 to 3 times too large."}, "notes": ["The gradients are for atoms at rest. Vzz is the tensor's principal value of largest size. A coupling is the size of eQVzz/h, for the isotope's tabulated quadrupole moment Q (Stone, IAEA, INDC(NDS)-0833, 2021). A site's number counts its element's sites in the structure's order.", "Spin–orbit coupling is left out, which can move the gradients at and beside Pa. In our tests it moved some heavy elements' by next to nothing, and Bi's in Bi₂Se₃ by over half.", "The gradients are those of the magnetic state, whose order, uneven filling of the orbitals or slight distortion can give a site a gradient or an asymmetry that the structure's symmetry forbids. Where it makes a site's atoms differ, the largest is given. An NQR line leaves out the hyperfine field of that order, which would split it.", "The remaining notes are on the crystal's structure and ground state.", "Few compounds of Pa have been made, so a missing competing phase is likelier than usual.", "A partly filled 5f shell has several states in r²SCAN, and a calculation can end in one that is up to 0.1 eV per atom above the lowest, with another gap and another ranking of the magnetic orders.", "r²SCAN puts the filled 5f levels of protactinium too high and the empty ones too low, so the real gap may be much wider than r²SCAN's.", "r²SCAN can choose the wrong magnetic order, or give one to a crystal that really has none."], "caution": "Some of these results are doubtful; see the notes after them.", "structure": {"cell": {"a": 13.727, "b": 4.036, "c": 9.375, "beta": 115.87}, "sites": [["Ba", "4i", 0.1762, 0, 0.7006], ["Cu", "4i", 0.4478, 0, 0.7022], ["Pa", "2a", 0, 0, 0], ["S", "2d", 0, 0.5, 0.5], ["S", "4i", 0.1439, 0, 0.3076], ["S", "4i", 0.388, 0, 0.0682]], "relaxed_in": "r²SCAN", "starting_structure": "a guess, made by putting other elements into another crystal's structure, and relaxing or resizing it with learned potentials"}, "values": {"sites": {"Ba": {"Vzz_1e21_V_per_m2": -5.32, "asymmetry": 0.69, "isotope": "137Ba", "quadrupole_coupling_size_MHz": 30.4, "highest_NQR_line_MHz": 16.3}, "Cu": {"Vzz_1e21_V_per_m2": 2.39, "asymmetry": 0.37, "Vzz_axis": "towards a neighbouring S", "isotope": "63Cu", "quadrupole_coupling_size_MHz": 12.7, "highest_NQR_line_MHz": 6.51}, "Pa": {"Vzz_1e21_V_per_m2": null}, "S1": {"Vzz_1e21_V_per_m2": 7.7, "asymmetry": 0.33, "isotope": "33S", "quadrupole_coupling_size_MHz": 12.9, "highest_NQR_line_MHz": 6.58}, "S2": {"Vzz_1e21_V_per_m2": 5.33, "asymmetry": 0.84, "isotope": "33S", "quadrupole_coupling_size_MHz": 8.95, "highest_NQR_line_MHz": 4.97}, "S3": {"Vzz_1e21_V_per_m2": 4.28, "asymmetry": 0.26, "isotope": "33S", "quadrupole_coupling_size_MHz": 7.18, "highest_NQR_line_MHz": 3.63}}}, "ground_state": {"method": "r²SCAN", "program": "dft", "energy_above_hull_meV_per_atom": 0, "magnetic_order": "antiferromagnetic"}, "notes_on_the_results": {"notes": ["In 10²¹ V/m², Vzz comes out as +13.1 (asymmetry 0.68) at Pa. That isn't given as a value, since the f shell may be partly filled, and this calculation can't be relied on for which of its orbitals are filled.", "By Löwdin's projections, Cu's d orbitals hold 9.75 electrons, and dxy + dx²−y² − (dxz + dyz)/2 − dz² is +0.02, with z along the axis of Vzz. These counts move charge from anions to cations, so they compare only between sites with like neighbours, and to about 0.03 electron. A positive imbalance makes Vzz more positive, but uneven p orbitals, which aren't counted, often outweigh it.", "Where the asymmetry is near 1, Vzz's sign and axis say little.", "The remaining notes are on the crystal's structure and ground state.", "The ground state's moments on protactinium are the spins alone, without the orbital moments that spin–orbit coupling brings. The real moments on protactinium, and their order, may be quite different, or they may vanish."]}, "run_times": {"this_property": ["r²SCAN single point with electric field gradients, 2 runs (20 atoms, spin-polarised): 69 s (225 k-points) and 1.9 min (432 k-points) on 16 vCPUs (Intel Xeon).", "r²SCAN single point (20 atoms, 240 k-points, spin-polarised): 94 s on 16 vCPUs (Intel Xeon).", "Together these used 74 vCPU-minutes."]}}